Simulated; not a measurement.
{"formula": "K2TiO3", "space_group": "Cmcm", "property": "lattice thermal conductivity", "of": {"temperature_K": 600}, "method": {"name": "the phonons' Boltzmann equation with three-phonon, four-phonon and isotope scattering, and wave-like tunnelling between branches, on forces from r²SCAN", "program": "The DFT code, phono3py 4.13 and FourPhonon 1.3, with our own scripts for the force constants", "known_error": "In our tests near 300 K, some in PBEsol, crystals that were too anharmonic for this method or had imaginary modes came out at 0.3 to 4 times the measured value."}, "notes": ["The crystal is taken as perfectly ordered, and any mixing of its elements on one kind of site, as in a solid solution, would usually lower the conductivity, and greatly if their masses differ widely.", "An element's sites are numbered in the order in which the structure lists them.", "Wavevectors q are in the reciprocal axes of the conventional cell.", "The remaining notes are on the crystal's structure and ground state.", "In a wide-gap oxide of Ti, V, Nb, Ta, Mo or W, the gap in r²SCAN is typically 0 to 15% below the measured edge of absorption, by our tests."], "caution": "Some of these results are doubtful; see the notes after them.", "structure": {"cell": {"a": 10.029, "b": 6.955, "c": 5.446}, "sites": [["K", "8g", 0.1624, 0.1482, 0.25], ["Ti", "4c", 0, 0.5852, 0.25], ["O", "4c", 0, 0.8379, 0.25], ["O", "8e", 0.3737, 0, 0]], "relaxed_in": "r²SCAN", "starting_structure": "a calculated one from the Materials Project"}, "values": {"conductivity_W_per_m_K": null}, "ground_state": {"method": "r²SCAN", "program": "dft", "energy_above_hull_meV_per_atom": 0, "magnetic_order": "none"}, "notes_on_the_results": {"notes": ["The conductivity isn't settled, since at 600 K the calculated widths of its phonons are on average 15.8% of their frequencies, counting none as over 100%, and we trust this perturbation theory only up to 8%. Without four-phonon scattering, whose calculated rates are unsure once they are so high, the mean width would be 7.4%. The fitted force constants give no imaginary phonon.", "The solution itself came to 1.53 W/(m K), as a mean over directions. That and the figures below may be far off, and count as no values. In our tests, crystals that were too anharmonic mostly came out at 0.4 to 0.9 times their measured conductivities, but CuI at 4 times. The force constants were fitted to the forces in 118 randomly displaced supercells, with Born charges found by perturbation theory with r²SCAN.", "By direction, the solution came to 0.79 W/(m K) along a, 1.00 along b and 2.82 along c.", "The heat capacity is 2.46 MJ/(m³ K). In displacements as large as classical thermal motion's, the cubic forces are 24% of the harmonic ones. The strongest bonds set that figure, which says little of a loosely held atom. Over all the modes, most of which carry little heat, the phonons' widths are on average 15.8% of their frequencies, and would be 7.4% without four-phonon scattering. Four-phonon collisions make 31% of the scattering of those that carry the heat.", "Half of the heat is carried by phonons below 347 cm⁻¹, and nine tenths below 552, in a spectrum that reaches 856 and whose widest gap runs from 695 to 764. Half is carried by free paths of over 1.3 nm, in modes that hold 3.8% of the heat capacity. Half is carried by phonons that are faster than 3.6 km/s, and half by those that live longer than 0.23 ps. These medians follow whichever modes still carry the heat, so more scattering can raise them. Those figures are of the mean over directions. In the worst one, half of the heat is carried by modes that hold 0.44% of the heat capacity, and the carriers' velocities have a median component that way of 2.2 km/s, and their lifetimes a median of 0.42 ps. In the best, those are 2.9%, 4.1 km/s and 0.20 ps.", "By frequency, in steps of 100 cm⁻¹ from zero, the shares of the heat are 25, 10, 8, 19, 20, 10 and 5%, with 3% above 700. By branch, counted from the lowest at each wavevector, the first 6 carry 5, 12, 6, 2, 1 and 1%, and the other 30 together 73%.", "These are the 8 modes with the largest shares of the heat on this mesh of 770 wavevectors, each with its number of equivalent wavevectors, its frequency, speed and lifetime, and their joint share: branch 29 at q = (1/5, 1/7, 1/11), ×8, 452 cm⁻¹, 20 km/s, 0.21 ps, 1.9%; branch 2 at q = (1/5, 1/7, 1/11), ×8, 42 cm⁻¹, 3.7 km/s, 3.5 ps, 1.6%; branch 29 at q = (0, 1/7, 1/11), ×4, 491 cm⁻¹, 29 km/s, 0.17 ps, 1.6%; branch 3 at q = (0, 0, 1/11), ×2, 40 cm⁻¹, 6.6 km/s, 4.0 ps, 1.5%; branch 3 at q = (0, 1/7, 0), ×2, 39 cm⁻¹, 5.6 km/s, 4.2 ps, 1.5%; branch 2 at q = (1/5, 0, 0), ×2, 19 cm⁻¹, 2.8 km/s, 16 ps, 1.5%; branch 2 at q = (1/5, 0, 1/11), ×4, 36 cm⁻¹, 4.0 km/s, 5.0 ps, 1.5%; branch 29 at q = (1/5, 0, 1/11), ×4, 482 cm⁻¹, 24 km/s, 0.20 ps, 1.2%. The modes nearest Γ also stand for the longer waves that the mesh misses, so their shares, and those of the lowest frequencies, depend on the mesh. The four-phonon rates are sampled at random, so the lifetime and share of a mode that is scattered mostly that way can be far off.", "It would be 49% higher without four-phonon scattering, the same with one isotope of each element, and the same by relaxation times, which treat every collision as resisting the flow. Tunnelling between modes gives 35% of it, or 0.54 W/(m K), which is left out of the shares of the heat above. Our own correction for the longest sound waves, which phono3py's mesh samples poorly, gives 3% of the conductivity. In grains of 100 nm, whose walls scatter every phonon, it is 1.49 W/(m K), or 97% as much. That includes 0.54 W/(m K) of tunnelling, which was calculated again with the walls' scattering added to the modes' widths. Of the heat in those grains, tunnelling aside, half is carried below 348 cm⁻¹ and nine tenths below 556, and the lowest three branches carry 21%. With tunnelling, the conductivity within such a grain is 0.76 W/(m K) along a, 0.96 along b and 2.76 along c. Tunnelling isn't calculated again for the mean values without four-phonon scattering and with one isotope of each element, but is held at 0.54 W/(m K).", "By the fitted force constants, the lowest optical mode at Γ is 52 cm⁻¹, moving the atoms mostly along c, with 61% of its kinetic energy on O (50% on O1 and 11% on O2) and 31% on K; and the lowest mode of the waves that double the cell, at the zone-boundary point q = (1, 0, 0), is 28 cm⁻¹, moving the atoms mostly along c, with 68% of its kinetic energy on O (55% on O1 and 13% on O2), 21% on Ti and 11% on K. Under 40 cm⁻¹ the fit can be off by tens of cm⁻¹, and can hide a weak instability. A mode can be low because its atoms are heavy, so these shares needn't show which atom is held most loosely.", "At 600 K its phonons are strongly damped. Heat then also shifts their frequencies, which is left out, and can change the value by a third or more.", "A separate calculation of its harmonic spectrum, by frozen waves, found no imaginary mode at its own wavevectors."]}, "run_times": {"this_property": ["Drawing of randomly displaced supercells: 2 s on 4 vCPUs (AMD EPYC).", "r²SCAN single point, 82 runs: from 9 s (36 atoms, 4 k-points) to 24 s (36 atoms, 12 k-points) on 4 vCPUs (AMD EPYC), summing to 23 min.", "r²SCAN single point, 40 runs: from 8 s (48 atoms, 2×2×2 k-mesh) to 15 s (60 atoms, 2×2×2 k-mesh) on 16 vCPUs (AMD EPYC), summing to 7.1 min.", "r²SCAN DFPT permittivity and Born charges with their ground state (12 atoms, 75 k-points, further k-points of its own for the field's response): 9 s on 16 vCPUs (AMD EPYC).", "phono3py and FourPhonon, phonon Boltzmann transport with three-phonon scattering and randomly sampled four-phonon processes, after a fit of force constants to given forces (12 atoms, 770 three-phonon q-points): 4.6 min on 16 vCPUs (Intel Xeon).", "Together these used 4.7 vCPU-hours."]}}